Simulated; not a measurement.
{"formula": "WCrRh6", "space_group": "P4/mmm", "property": "relaxed structure and formation energy", "method": {"name": "r²SCAN", "program": "dft", "known_error": "On magnetic metals in our tests, it missed measured formation enthalpies by 0.08 eV per atom and volumes by 2% on average. Its competing phases and elements may have used any of our builds. Put on one zero, their energies agreed within 0.13 meV per atom in nine of ten, but about one magnetic run in fifty ended in another state."}, "notes": ["A learned potential took the relaxation's first steps, and DFT finished it. No distortion of lower symmetry was looked for, except any that an order of spins or orbitals brings, so the crystal may be unstable against one.", "The values with spin–orbit coupling rest on a further run, with no atom moved and the spins started along c. All the others leave it out.", "The hull is built from a list of measured and predicted phases of these elements, in the same method. Most of those were relaxed by a learned potential and then loosely by DFT, which in a few left the potential's cell as it was.", "In our tests the cohesive energies of 22 transition metals missed by 0.4 eV per atom on average, and a compound carries its elements' errors in proportion.", "The states at the Fermi level are averaged over about 0.1 eV.", "A label such as Rh1 counts that element's sites, in the structure's order.", "The formation energy is relative to bcc W, antiferromagnetic bcc Cr and fcc Rh.", "Our list of phases has no other structure of this formula, so none was compared.", "r²SCAN puts the magnetic metals Cr, Fe and Co too low in energy beside many of their compounds, so one that has been made can seem unstable, most of all where that element is among its competing phases. In our tests, the formation energies of CoSb, Co₂P, Zr₂Co, HfCo₂, FeGe, FeSi and Cr₃Si lay about 0.1 to 0.2 eV per atom above measured ones, but those of Pt's alloys with Cr or Fe (CrPt₃, FePt, FePt₃ and Fe₃Pt) lay about as far below.", "A non-collinear magnetic order, of which none was calculated, may be lower.", "r²SCAN can give a metal moments that are too large, or that the real one lacks, and can choose the wrong order."], "values": {"formation_energy_eV_per_atom": -0.209, "energy_above_hull_meV_per_atom": 8, "cohesive_energy_eV_per_atom": 5.72, "band_gap_eV": 0.0, "states_at_fermi_level_per_eV_per_atom": 0.8, "unenhanced_sommerfeld_coefficient_mJ_per_K2_per_mol_of_atoms": 1.89, "density_g_per_cm3": 12.79, "volume_Å3_per_atom": 13.85, "magnetic_order": "ferromagnetic", "kind_of_order_is_decided_in_this_method": true, "net_moment_μB_per_formula_unit": 2.16, "formation_energy_with_spin_orbit_eV_per_atom": -0.204, "band_gap_with_spin_orbit_eV": 0.0, "states_at_fermi_level_with_spin_orbit_per_eV_per_atom": 0.8, "dimensions_of_bonding": 3, "is_polar": false, "nearest_neighbours_Å": {"Rh–Rh": 2.68, "W–Rh": 2.69, "Cr–Rh": 2.7}, "neighbours": {"W": "12 Rh (8 at 2.69 and 4 at 2.70 Å) [cuboctahedron]", "Cr": "12 Rh at 2.70 Å [cuboctahedron]", "Rh1": "2 W at 2.70 Å, 2 Cr at 2.70 Å and 8 Rh at 2.70 Å [cuboctahedron]", "Rh2": "8 Rh (2 at 2.68, 4 at 2.70 and 2 at 2.71 Å), 2 W at 2.69 Å and 2 Cr at 2.70 Å [cuboctahedron]"}, "shortest_distances_of_other_pairs_Å": {"W–Cr": 3.81, "W–W": 3.81, "Cr–Cr": 3.81}, "lowest_mixture_of_other_formulas": [{"formula": "CrRh3", "space_group": "Pm-3m", "share_of_atoms": 0.5, "formation_energy_eV_per_atom": -0.155, "structure_is_from": "the Materials Project"}, {"formula": "WRh3", "space_group": "P6_3/mmc", "share_of_atoms": 0.5, "formation_energy_eV_per_atom": -0.28, "structure_is_from": "the Materials Project"}], "energy_above_that_mixture_meV_per_atom": 8}, "structure": {"cell": {"a": 5.39, "c": 3.813}, "sites": [["W", "1a", 0, 0, 0], ["Cr", "1c", 0.5, 0.5, 0], ["Rh", "2f", 0, 0.5, 0], ["Rh", "4k", 0.2487, 0.2487, 0.5]], "relaxed_in": "r²SCAN", "before_relaxation": {"source": "a calculated one from the Alexandria database", "space_group": "P4/mmm", "cell": {"a": 5.428, "c": 3.847}, "sites": [["W", "1a", 0, 0, 0], ["Cr", "1c", 0.5, 0.5, 0], ["Rh", "2f", 0, 0.5, 0], ["Rh", "4k", 0.2499, 0.2499, 0.5]]}}, "run_times": {"relaxation_and_ground_state": ["The learned potential PET-OMat, first guess at the structure, which DFT may not use (8 atoms): 8 s on 4 vCPUs (AMD EPYC).", "r²SCAN single point, 9 runs: from 9 s (8 atoms, 300 k-points, light settings) to 32 s (8 atoms, 784 k-points, spin-polarised) on 4 vCPUs (Intel Xeon), summing to 3.3 min.", "r²SCAN single point, 5 runs (spin-polarised): from 13 s (16 atoms, 392 k-points) to 50 s (32 atoms, 220 k-points) on 16 vCPUs, summing to 2.5 min.", "r²SCAN relaxation, 3 runs (spin-polarised): from 12 s (8 atoms, 350 k-points, 5 steps) to 54 s (32 atoms, 96 k-points, 5 steps) on 16 vCPUs (AMD EPYC), summing to 78 s.", "r²SCAN single point with band energies (8 atoms, 784 k-points, bands at 198 k-points, spin-polarised): 14 s on 16 vCPUs (AMD EPYC).", "r²SCAN single point with density of states (8 atoms, 250 k-points, 2,000-point k-mesh for the density of states, spin-polarised): 11 s on 16 vCPUs (AMD EPYC).", "r²SCAN+SOC single point with density of states (8 atoms, 250 k-points, 2,000-point k-mesh for the density of states): 48 s on 16 vCPUs (Intel Xeon).", "Together these used 94 vCPU-minutes."]}}